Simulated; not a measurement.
{"title": "The residual resistivity of WC (WC type) with Cl on sites of C, 11.8 for each 100 of all its sites, which is 24% of its C sites", "composition, at.%": {"W": 50.0, "C": 38.2, "Cl": 11.8}, "the perfect crystal": "WC (WC type), P-6m2 (187)", "series": ["The residual resistivity of WC (WC type) with Cl on sites of C", "The residual resistivity of WC (WC type) with defects, about 12 for each 100 of all the crystal's sites", "The residual resistivity of carbides with Cl on sites of C, about 12 for each 100 of all the crystal's sites"], "method": "The Kubo–Greenwood formula, summed by our own script on the levels and velocities of plane-wave PAW DFT in VASP 6.6.1, in r²SCAN, PBEsol and LDA, all on structures that PBEsol relaxed at 520 eV on 2×2×2 k-points. Each method has one self-consistent run on each cell, on 8 other inequivalent k-points, at 400 eV, with a Gaussian smearing of 0.1 eV and the PBE PAW datasets C, Cl and W. The runs have no spin, and no moments were tried. A periodic cell conducts perfectly by itself, so each one's conductivity, as a mean over directions, was summed with an added scattering rate η of 0.1 to 0.5 eV (a Lorentzian's half width), and fitted to 1/(ρ + aη) + cη. The result is the cells' mean ρ, and the extrapolation is our own. The atoms are at rest, so it leaves out phonons, as well as grain boundaries, surfaces, spin–orbit coupling and localisation beyond the cell.", "structures found by": "Three supercells of different shapes each had 102 W and 102 C sites. In each, 24 random C atoms were replaced by Cl. Each cell was shaken and relaxed on the learned potential PET-MAD, and PBEsol then relaxed its atoms and its cell. The disorder is frozen in, and wasn't annealed. We didn't calculate whether the crystal would hold so much, or would hold it in this form, so a real film may instead have other defects, clusters or a second phase.", "our tests": "We compared about 680 of our results with about 3 defects for each 100 sites, in PBEsol, with the dilute limit by another method and program, which they needn't match exactly. In hosts with ample carriers, about 530 defects with no spin gave a median of 0.99 times that limit, with four fifths between 0.78 and 1.22 times, and all between 0.3 and 2.5. Another 70 weak scatterers, whose limit is under 5 µΩ·cm, gave 0.8 to 2.3 times, and 34 that were run with spin 0.2 to 1.9. In semimetals and other hosts with few carriers, 46 gave 0.1 to 3.3 times. That leaves out the cases that we call unresolved and ten whose guests lay in another place, and no larger amount was compared. The functionals share these errors, so their spread is no bound on them.", "lab check": "This method narrowly passed its lab check on crystals. r²SCAN (or PBEsol, for three with moments) was off by a factor of 1.32 on average, where our limit for passing is 1.35, against the measured residual resistivities of 21 crystals with 2 to 26% of vacancies or solutes. It gave 0.6 to 1.3 times the measured value, but 3.5 times for one nitride whose perfect crystal is unstable. It put in the right order all ten pairs that differ only in amount, and whose measured values differ by over 20%. None had interstitials or exchanged atoms, and none was of NiAl, TiN, Ru, Mo, Rh or Ir.", "results": {"r²SCAN": {"the residual resistivity, in µΩ·cm": 116, "the same from each cell alone, µΩ·cm": [110, 112, 126], "the same from η of 0.2 to 0.6 eV, µΩ·cm": 117, "the same for the perfect crystal, which should give zero, µΩ·cm": 1.4, "states at the Fermi level, per eV and atom": 0.37, "the perfect crystal's states there": 0.12}, "PBEsol": {"the residual resistivity, in µΩ·cm": 112, "the same from each cell alone, µΩ·cm": [105, 108, 122], "the same from η of 0.2 to 0.6 eV, µΩ·cm": 113, "the same for the perfect crystal, which should give zero, µΩ·cm": 1.1, "states at the Fermi level, per eV and atom": 0.39, "the perfect crystal's states there": 0.15}, "LDA": {"the residual resistivity, in µΩ·cm": 112, "the same from each cell alone, µΩ·cm": [105, 108, 122], "the same from η of 0.2 to 0.6 eV, µΩ·cm": 113, "the same for the perfect crystal, which should give zero, µΩ·cm": 0.9, "states at the Fermi level, per eV and atom": 0.39, "the perfect crystal's states there": 0.16}}, "the methods' range, as % of their mean": 4, "the resistivity over the number of defects for each 100 of all the sites, µΩ·cm": {"r²SCAN": 9.9, "PBEsol": 9.5, "LDA": 9.5}, "each element's rough share of the states at the Fermi level within the atoms' spheres, in r²SCAN, %": {"W": 93, "C": 4, "Cl": 3}, "the relaxed cells, in PBEsol": {"density, g/cm³": 14.8, "the perfect crystal's density, g/cm³": 15.8, "swelling over the perfect crystal with as many sites, % by volume (unsure by 0.5 points or more)": 10.0, "the largest principal strain of any cell against the perfect crystal, at equal volumes, % (unsure by up to 2 points)": 1.2, "rms move of the atoms from their sites, Å": 0.17, "shortest and typical distance from an atom of the first element to the nearest of the second, Å": {"Cl–Cl": [2.7, 2.92], "Cl–C": [2.81, 2.92], "Cl–W": [2.25, 2.33], "C–C": [2.74, 2.88], "C–W": [2.03, 2.16], "W–W": [2.47, 2.77]}}, "the first cell": {"vectors, Å": [[8.988, 0.1, -8.83], [6.039, 10.347, 5.817], [7.376, -7.704, 8.803]], "atoms, Å": [["C", 16.37, -5.91, 1.41], ["C", 14.88, -3.34, -1.51], ["C", 4.43, -0.85, 4.45], ["C", 10.36, -5.98, 7.31], ["C", 11.95, 1.84, -4.43], ["C", 8.9, -3.41, 4.35], ["C", 17.85, -3.32, 1.36], ["C", 7.5, -0.79, 1.44], ["C", 7.38, -0.83, 7.28], ["C", 13.44, -5.87, 4.35], ["C", 6.01, 1.72, -1.52], ["C", 6.0, 1.74, 1.43], ["C", 5.95, 1.76, 4.43], ["C", 14.93, 1.86, -1.54], ["C", 4.52, 4.26, 1.44], ["C", 4.48, 4.32, 4.43], ["C", 11.89, -3.33, 1.38], ["C", 11.9, -3.36, 4.31], ["C", 11.8, -3.43, 7.29], ["C", 10.45, -0.77, -1.51], ["C", 10.41, -0.8, 1.41], ["C", 10.41, -0.79, 4.36], ["C", 10.38, -0.85, 7.3], ["C", 10.36, -0.83, 10.23], ["C", 8.99, 1.79, -4.45], ["C", 8.96, 1.74, -1.53], ["C", 8.95, 1.78, 1.42], ["C", 8.9, 1.69, 4.47], ["C", 8.89, 1.75, 7.35], ["C", 7.31, 4.19, -1.56], ["C", 7.41, 4.26, 4.5], ["C", 7.47, 4.33, 7.32], ["C", 13.26, -0.86, 10.32], ["C", 5.99, 6.89, 4.47], ["C", 15.06, 7.04, -1.52], ["C", 14.89, -3.33, 1.37], ["C", 13.38, -0.74, 1.37], ["C", 13.2, -0.9, 7.28], ["C", 11.94, 1.8, -1.52], ["C", 11.87, 1.75, 4.44], ["C", 11.87, 1.76, 7.34], ["C", 20.94, 1.91, 4.37], ["C", 10.53, 4.38, -1.61], ["C", 10.38, 4.2, 4.59], ["C", 10.42, 4.33, 7.37], ["C", 10.44, 4.35, 10.27], ["C", 8.98, 6.91, 7.33], ["C", 11.92, -3.35, -4.4], ["C", 7.49, 9.48, 4.36], ["C", 1.5, -0.85, 1.5], ["C", 16.41, -0.72, 1.33], ["C", 16.39, -0.77, 4.31], ["C", 14.91, 1.92, 1.41], ["C", 13.56, 4.43, -1.52], ["C", 13.48, 4.39, 4.4], ["C", 13.44, 4.39, 7.3], ["C", 13.41, 4.33, 10.25], ["C", 7.35, -5.98, 7.36], ["C", 12.14, 7.13, -1.59], ["C", 12.22, 7.14, 1.28], ["C", 5.9, -3.47, 4.4], ["C", 10.68, 9.75, 1.35], ["C", 4.56, -0.81, -1.5], ["C", 17.96, 1.95, 4.31], ["C", 18.13, 2.0, 7.18], ["C", 16.47, 4.48, 1.4], ["C", 16.48, 4.51, 4.32], ["C", 16.52, 4.54, 7.22], ["C", 15.1, 7.06, 1.39], ["C", 9.01, -3.31, -1.51], ["C", 8.98, -3.37, 1.41], ["C", 13.62, 9.65, -1.56], ["C", 7.58, -0.7, -4.46], ["C", 7.55, -0.76, -1.52], ["C", 19.45, 4.51, 4.33], ["C", 13.45, -5.84, 1.38], ["C", 11.94, -3.33, -1.51], ["C", 10.45, -0.77, -4.41], ["Cl", 3.04, 1.73, 1.45], ["Cl", 8.92, -3.37, 7.31], ["Cl", 7.47, -0.84, 4.37], ["Cl", 19.37, -0.73, 4.41], ["Cl", 17.9, 1.87, 1.37], ["Cl", 7.46, 4.31, 1.44], ["Cl", 14.85, -3.34, 4.29], ["Cl", 13.43, -0.76, -1.51], ["Cl", 13.4, -0.77, 4.33], ["Cl", 11.9, 1.9, 1.43], ["Cl", 11.94, 1.77, 10.27], ["Cl", 10.53, 4.4, -4.48], ["Cl", 10.52, 4.56, 1.24], ["Cl", 16.63, -0.5, 7.65], ["Cl", 9.01, 6.88, 1.62], ["Cl", 8.98, 6.89, 4.32], ["Cl", 15.01, 1.74, 4.5], ["Cl", 15.05, 1.86, 7.23], ["Cl", 15.13, 1.76, 9.98], ["Cl", 13.48, 4.53, 1.4], ["Cl", 12.12, 7.0, 4.26], ["Cl", 5.96, -3.45, 1.42], ["Cl", 4.44, -0.8, 1.52], ["Cl", 10.41, -5.9, 4.37], ["W", 9.02, 0.12, -8.8], ["W", 5.89, -5.14, 5.88], ["W", 4.36, -2.62, 3.08], ["W", 3.07, -0.03, -2.83], ["W", 2.9, -0.04, -0.16], ["W", 2.89, -0.04, 3.09], ["W", 8.85, -5.06, 2.82], ["W", 8.76, -5.18, 5.84], ["W", 8.78, -5.18, 8.77], ["W", 7.67, -2.38, -0.05], ["W", 7.55, -2.6, 2.88], ["W", 7.29, -2.63, 5.84], ["W", 13.52, -7.51, 2.87], ["W", 6.06, 0.12, -3.0], ["W", 6.07, 0.03, -0.11], ["W", 5.96, 0.13, 2.91], ["W", 5.94, 0.12, 5.85], ["W", 4.57, 2.6, -0.1], ["W", 4.58, 2.65, 3.0], ["W", 10.45, -2.59, 11.55], ["W", 11.93, -4.99, -0.06], ["W", 12.01, -4.98, 2.81], ["W", 11.97, -5.07, 5.88], ["W", 10.49, -2.46, -2.96], ["W", 10.45, -2.48, -0.06], ["W", 10.41, -2.52, 2.87], ["W", 10.45, -2.49, 5.73], ["W", 10.44, -2.51, 8.83], ["W", 9.03, 0.12, -5.9], ["W", 9.0, 0.09, -2.98], ["W", 8.97, 0.08, -0.06], ["W", 9.0, 0.08, 2.83], ["W", 8.97, 0.05, 5.91], ["W", 8.88, -0.07, 8.7], ["W", 7.48, 2.54, -2.95], ["W", 7.45, 2.5, -0.09], ["W", 7.43, 2.5, 3.01], ["W", 7.42, 2.59, 5.89], ["W", 13.2, -2.59, 8.71], ["W", 5.89, 5.19, 3.03], ["W", 6.01, 5.19, 5.88], ["W", 14.9, -5.02, -0.05], ["W", 14.92, -5.11, 2.81], ["W", 13.42, -2.57, -3.01], ["W", 13.4, -2.55, -0.01], ["W", 13.32, -2.48, 2.72], ["W", 13.21, -2.6, 5.93], ["W", 11.88, 0.14, -3.01], ["W", 11.82, 0.06, -0.04], ["W", 11.8, 0.04, 2.89], ["W", 11.79, 0.08, 5.91], ["W", 11.82, -0.06, 8.72], ["W", 11.93, -0.02, 11.76], ["W", 10.38, 2.61, -5.93], ["W", 10.48, 2.58, -2.94], ["W", 10.36, 2.64, -0.19], ["W", 10.26, 2.58, 3.14], ["W", 10.38, 2.55, 5.93], ["W", 10.42, 2.71, 8.68], ["W", 8.95, 5.19, -2.94], ["W", 8.8, 5.05, -0.47], ["W", 8.96, 4.83, 3.19], ["W", 8.94, 5.11, 5.98], ["W", 8.98, 5.2, 8.81], ["W", 7.21, 7.8, 3.01], ["W", 7.46, 7.81, 5.93], ["W", 16.29, -2.41, -0.04], ["W", 16.38, -2.36, 2.69], ["W", 14.98, 0.2, -0.02], ["W", 15.0, 0.1, 2.72], ["W", 14.87, -0.3, 6.02], ["W", 14.58, -0.34, 8.75], ["W", 13.44, 2.7, -2.99], ["W", 13.52, 2.68, -0.19], ["W", 13.42, 2.71, 3.02], ["W", 13.21, 2.72, 5.86], ["W", 13.35, 2.79, 8.7], ["W", 13.45, 2.7, 11.84], ["W", 12.1, 5.24, -2.84], ["W", 12.12, 5.51, -0.25], ["W", 11.8, 5.0, 3.2], ["W", 11.9, 4.97, 5.89], ["W", 11.93, 5.13, 8.85], ["W", 10.98, 8.16, -0.06], ["W", 10.82, 8.08, 2.67], ["W", 10.39, 7.88, 5.81], ["W", 17.77, 0.07, 2.86], ["W", 17.91, 0.34, 5.84], ["W", 16.34, 2.77, -0.12], ["W", 16.4, 2.87, 2.86], ["W", 16.71, 2.92, 5.78], ["W", 16.8, 2.85, 8.57], ["W", 15.08, 5.36, -0.12], ["W", 15.08, 5.38, 2.92], ["W", 14.96, 5.28, 5.78], ["W", 13.63, 7.95, -2.92], ["W", 13.65, 7.94, -0.1], ["W", 13.68, 7.96, 2.75], ["W", 19.43, 2.84, 3.01], ["W", 19.51, 2.8, 5.79], ["W", 17.96, 5.32, 2.87], ["W", 16.53, 7.89, -0.05]]}, "run_times": ["relaxations with the learned potential PET-MAD, and not DFT, 4 runs (204 atoms): 19 to 45 s each on 4 vCPUs (Intel Xeon).", "PBEsol relaxation, in VASP, 4 runs (204 atoms): 679 to 3,159 s each on 32 vCPUs (AMD EPYC).", "r²SCAN single point with optical matrix elements, in VASP, 6 runs (204 atoms): 1,204 to 2,622 s each on 32 vCPUs (AMD EPYC, Intel Xeon).", "PBEsol single point with optical matrix elements, in VASP, 6 runs (204 atoms): 882 to 1,392 s each on 32 vCPUs (AMD EPYC, Intel Xeon).", "LDA single point with optical matrix elements, in VASP, 6 runs (204 atoms): 912 to 1,592 s each on 32 vCPUs (AMD EPYC, Intel Xeon)."]}